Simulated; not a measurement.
{"material": "amorphous SiO₂/largely crystalline HfO₂ with an oxide layer of 75% Dy and 25% Cs", "family": "dipole layers between amorphous silica and largely crystalline hafnia", "design": {"dopant": "Dy", "codopant": "Cs", "share": 25}, "added_cations_1e14_per_cm2": {"Cs": 1.81, "Dy": 5.44}, "method": "Learned potentials made this structure. NEP89 quenched the two films, and PET-MAD relaxed them, and then, with every mass set to 25 u, melted the middle of the stack at 5000 K, held it at 3200 K for 4.5 ps, cooled it to 1400 K in 9 ps and then to 100 K, and relaxed it. r²SCAN in our DFT code at 500 eV (PAW, Γ point, dipole correction) then relaxed it for up to 12 steps, towards 0.12 eV/Å. Atoms tagged 0 stayed where the potentials put them, and those tagged 2 moved as one body. The undoped stacks' and crystalline oxides' values were calculated beforehand in our DFT code, with the same PAW files. A threshold shift is the vacuum step of a blank, which is the same stack with a layer of HfO₂, less this stack's. The learned potential is poor for open 4f shells, so it melted Y in place of Dy, and only the DFT relaxation tells the two apart. There Dy is trivalent, with its 4f electrons held in the core, so their levels are left out of the gap.", "check_against_measurements": "This method missed its check: for six elements, differences between mean shifts were 0.32 V off, where 0.25 was allowed and predicting no change gives 0.44. That supports a large change's direction, and not its size. The other quantities are unchecked. No measured shift was compared for Cs. Measured with Dy alone, in other stacks: about −0.25 V from a 1 nm cap, of which an unknown share reached the interface (Van Elshocht et al., Journal of Vacuum Science and Technology B 27, 209, 2009).", "limits": "There is no silicon channel, gate metal or fixed charge, and the layer was put at the interface by hand. The potentials have no explicit long-range electrostatics. PET-MAD's energies favour large dipoles more than r²SCAN's do, so it probably exaggerates differences between layers. The slab's free faces can set its gap. The melt's height is fixed by an assumed volume for each oxide, which the added thickness mostly repeats.", "note": "This is one small glass. Its step scatters from glass to glass by 0.6 to 1.2 V, depending on the layer, so only the mean of many is a prediction. A state's shares are as our DFT code divides it among the atoms, and another division would give other shares.", "caution": "Some of these results are doubtful; see the notes after them.", "zero_of_the_shifts": "The blank only adds HfO₂ to HfO₂, which should shift nothing, yet its vacuum step lies 0.26 ± 0.05 V from that of the stack with no layer, for an unknown cause. So the zero of these shifts is unsure by about that much, and those from the blank were mostly more negative than the measured ones.", "threshold_shift_of_all_cells_V": {"mean": -0.76, "standard_error": 0.079, "cells": 125, "mean_from_the_stack_with_no_layer": -0.489}, "r2SCAN": {"vacuum_step_hafnia_less_silica_eV": -1.88, "slab_gap_eV": 3.943, "highest_filled_state_shares": {"O": 0.96, "Si": 0.03, "Hf": 0.0, "Dy": 0.01, "Cs": 0.0}, "lowest_empty_state_shares": {"O": 0.4, "Si": 0.0, "Hf": 0.59, "Dy": 0.0, "Cs": 0.0}, "threshold_shift_V": 0.254, "largest_force_left_eV_per_angstrom": 0.185, "dopants": {"Cs": {"effective_coordination_number": 8.87, "oxygen_bond_angstrom": 3.386, "share_of_its_oxygens_on_Si": 0.89, "share_of_its_oxygens_on_Hf": 0.21}, "Dy": {"effective_coordination_number": 5.76, "oxygen_bond_angstrom": 2.288, "share_of_its_oxygens_on_Si": 0.61, "share_of_its_oxygens_on_Hf": 0.5}}, "Si_O_Si_bridges": 39, "oxygens_on_one_Si": 18, "O_O_bonds": 0}, "structure_from_the_learned_potentials": {"cell_angstrom": [10.5, 10.5, 30.0], "elements": "O Si O O O O O O O O O O O Si Si Si O O Si Si O O O O Si Si O Si Si O Si O Si O O O O Si O Si Si O O O Si O O O O O Si O O O O O O O Si O Si O Si O O Si Si Si Si O O O O Hf O O O Hf O O O Hf O O Hf O O Hf Hf O O Hf O O O O Hf O O O O Hf Hf O Hf O Hf Hf O Hf O O O Hf O O Hf O O Hf O O O Hf Hf O Hf O O O O Hf Hf O O Hf O O O O O Hf O O Dy Cs O Dy O O O Dy O Cs O O O O O Dy Dy Dy", "tags": "100110001110111100110010000011100110110001111101011010011110000111001100121121222111221122211111122121222221211212221121221121112212211221112221111111111111111111", "positions_angstrom": [[4.572, 7.704, 14.958], [8.002, 7.991, 6.27], [7.133, 3.147, 7.641], [7.862, 6.595, 9.792], [3.44, 7.902, 10.102], [8.863, 3.274, 5.733], [6.727, 7.056, 5.884], [1.797, 2.548, 8.72], [0.623, 2.98, 17.158], [6.16, 4.658, 18.504], [5.076, 5.82, 10.28], [3.029, 1.208, 6.806], [2.088, 2.66, 15.166], [5.756, 9.299, 12.271], [10.035, 4.567, 14.44], [3.69, 9.021, 14.552], [7.755, 9.486, 5.608], [6.931, 1.698, 5.384], [5.981, 5.967, 17.515], [0.593, 2.259, 15.684], [6.109, 5.636, 8.016], [7.339, 0.576, 7.745], [9.993, 2.741, 10.604], [2.779, 5.827, 8.622], [5.842, 5.8, 6.429], [6.678, 1.872, 8.511], [9.803, 2.257, 8.189], [6.895, 0.259, 6.186], [4.622, 8.898, 9.635], [5.705, 5.411, 14.001], [4.552, 6.097, 14.85], [10.271, 7.116, 8.401], [10.006, 3.238, 6.87], [8.502, 5.086, 14.61], [5.574, 7.047, 18.744], [5.298, 10.439, 6.188], [7.902, 4.346, 11.489], [8.367, 2.878, 11.079], [10.113, 4.796, 7.316], [2.876, 5.554, 7.022], [8.895, 7.682, 9.06], [7.33, 2.132, 9.983], [8.282, 1.99, 12.45], [6.311, 7.803, 12.258], [10.444, 9.611, 10.935], [6.946, 10.334, 12.622], [8.03, 8.326, 7.855], [2.651, 5.716, 11.305], [1.516, 6.285, 6.437], [0.924, 8.523, 11.565], [8.384, 0.46, 12.97], [4.183, 9.732, 8.354], [8.723, 0.285, 14.519], [0.881, 2.665, 6.221], [4.234, 6.1, 6.298], [9.279, 8.858, 10.081], [0.69, 0.664, 15.941], [5.146, 9.828, 10.831], [3.467, 6.269, 10.063], [3.01, 3.944, 6.829], [10.464, 6.344, 6.977], [6.355, 4.455, 5.614], [4.367, 0.51, 7.392], [4.736, 5.65, 16.508], [0.516, 0.406, 9.988], [6.267, 6.482, 9.364], [2.219, 2.569, 7.14], [7.271, 3.165, 6.028], [0.314, 1.948, 9.417], [5.831, 7.997, 9.092], [9.401, 7.14, 5.971], [5.075, 1.674, 8.294], [7.457, 9.935, 20.809], [9.224, 10.055, 24.188], [4.054, 7.23, 20.923], [9.048, 7.145, 18.937], [5.724, 8.591, 22.794], [9.29, 5.851, 20.456], [2.224, 0.814, 22.608], [2.225, 3.339, 22.796], [7.475, 0.848, 24.564], [9.161, 6.716, 15.991], [0.514, 4.674, 20.647], [7.372, 7.243, 20.905], [7.473, 7.473, 23.084], [3.972, 6.099, 24.555], [10.342, 8.205, 16.619], [3.92, 3.126, 19.18], [2.225, 10.056, 24.189], [3.975, 8.907, 24.615], [9.222, 0.808, 22.605], [5.722, 0.588, 20.503], [7.481, 1.947, 20.984], [0.507, 9.946, 20.495], [5.797, 2.083, 19.069], [7.437, 4.676, 20.795], [7.562, 3.22, 19.399], [3.974, 0.849, 24.559], [2.224, 8.589, 22.797], [0.487, 7.154, 20.854], [5.725, 6.065, 22.603], [2.204, 5.868, 20.403], [3.974, 2.224, 23.089], [9.224, 3.334, 22.799], [5.724, 4.808, 24.185], [7.471, 3.658, 24.614], [3.973, 7.475, 23.086], [0.404, 3.209, 19.204], [7.473, 8.907, 24.611], [3.952, 8.532, 19.291], [5.726, 9.612, 18.938], [0.476, 3.656, 24.614], [4.095, 4.71, 20.477], [5.725, 10.057, 24.188], [9.226, 8.586, 22.796], [0.472, 6.097, 24.564], [9.252, 0.532, 20.464], [0.305, 5.062, 13.14], [9.228, 6.058, 22.603], [2.198, 0.521, 20.512], [2.218, 6.063, 22.605], [3.975, 3.658, 24.614], [9.154, 1.956, 19.017], [7.503, 8.568, 19.319], [0.474, 7.469, 23.089], [0.216, 5.345, 15.775], [5.758, 5.835, 20.545], [0.456, 1.956, 20.916], [0.475, 8.905, 24.616], [7.474, 6.1, 24.556], [2.385, 7.207, 18.9], [2.224, 4.807, 24.187], [7.473, 2.221, 23.09], [9.196, 4.43, 18.928], [2.209, 4.474, 18.784], [0.475, 2.221, 23.088], [5.724, 3.341, 22.794], [2.229, 1.904, 19.048], [7.266, 6.589, 16.806], [9.007, 9.746, 18.845], [5.727, 0.815, 22.607], [9.224, 4.806, 24.188], [0.472, 0.846, 24.56], [2.505, 9.838, 18.632], [1.601, 6.802, 12.811], [2.84, 2.932, 12.164], [3.038, 5.594, 14.556], [0.416, 8.467, 18.788], [3.855, 2.9, 17.2], [9.988, 2.942, 14.728], [3.988, 1.931, 20.926], [7.429, 6.022, 12.817], [3.95, 9.906, 20.767], [6.626, 2.505, 15.24], [2.136, 8.602, 14.213], [9.184, 7.616, 14.274], [4.484, 9.612, 13.256], [9.703, 10.275, 12.251], [3.786, 10.092, 15.747], [10.431, 9.423, 14.715], [2.401, 4.485, 16.435], [2.753, 0.961, 16.908]]}, "structure_after_r2SCAN": {"cell_angstrom": [10.5, 10.5, 30.0], "elements": "O Si O O O O O O O O O O O Si Si Si O O Si Si O O O O Si Si O Si Si O Si O Si O O O O Si O Si Si O O O Si O O O O O Si O O O O O O O Si O Si O Si O O Si Si Si Si O O O O Hf O O O Hf O O O Hf O O Hf O O Hf Hf O O Hf O O O O Hf O O O O Hf Hf O Hf O Hf Hf O Hf O O O Hf O O Hf O O Hf O O O Hf Hf O Hf O O O O Hf Hf O O Hf O O O O O Hf O O Dy Cs O Dy O O O Dy O Cs O O O O O Dy Dy Dy", "tags": "100110001110111100110010000011100110110001111101011010011110000111001100121121222111221122211111122121222221211212221121221121112212211221112221111111111111111111", "positions_angstrom": [[4.792, 7.789, 14.7], [8.002, 7.991, 6.27], [7.133, 3.147, 7.641], [7.856, 6.633, 9.817], [3.471, 7.933, 10.151], [8.863, 3.274, 5.733], [6.727, 7.056, 5.884], [1.797, 2.548, 8.72], [0.828, 3.062, 16.606], [6.385, 4.846, 18.015], [5.063, 5.822, 10.267], [3.029, 1.208, 6.806], [2.314, 2.856, 14.62], [5.798, 9.428, 12.185], [10.054, 4.777, 14.118], [3.792, 9.051, 14.397], [7.755, 9.486, 5.608], [6.931, 1.698, 5.384], [6.1, 6.147, 17.049], [0.818, 2.417, 15.08], [6.109, 5.636, 8.016], [7.339, 0.576, 7.745], [9.953, 2.777, 10.589], [2.779, 5.827, 8.622], [5.842, 5.8, 6.429], [6.678, 1.872, 8.511], [9.803, 2.257, 8.189], [6.895, 0.259, 6.186], [4.654, 8.915, 9.62], [5.882, 5.525, 13.582], [4.74, 6.206, 14.434], [10.271, 7.116, 8.401], [10.006, 3.238, 6.87], [8.55, 5.185, 14.59], [5.6, 7.17, 18.259], [5.298, 10.439, 6.188], [7.854, 4.451, 11.339], [8.343, 2.976, 11.031], [10.113, 4.796, 7.316], [2.876, 5.554, 7.022], [8.895, 7.682, 9.06], [7.283, 2.155, 9.993], [8.176, 2.183, 12.452], [6.472, 7.989, 12.139], [10.382, 9.736, 10.928], [6.813, 10.576, 12.692], [8.03, 8.326, 7.855], [2.628, 5.708, 11.242], [1.516, 6.285, 6.437], [0.824, 8.802, 11.84], [8.294, 0.647, 12.949], [4.183, 9.732, 8.354], [8.78, 0.423, 14.441], [0.881, 2.665, 6.221], [4.234, 6.1, 6.298], [9.342, 8.827, 10.082], [0.931, 0.817, 15.26], [5.267, 9.921, 10.704], [3.466, 6.292, 10.041], [3.01, 3.944, 6.829], [10.464, 6.344, 6.977], [6.355, 4.455, 5.614], [4.367, 0.51, 7.392], [4.904, 5.673, 16.057], [0.506, 0.448, 9.964], [6.266, 6.477, 9.362], [2.219, 2.569, 7.14], [7.271, 3.165, 6.028], [0.315, 1.999, 9.424], [5.81, 7.972, 9.047], [9.401, 7.14, 5.971], [5.075, 1.674, 8.294], [7.619, 10.066, 20.25], [9.394, 10.199, 23.642], [4.202, 7.387, 20.402], [9.244, 7.253, 18.302], [5.894, 8.736, 22.248], [9.461, 6.001, 19.89], [2.394, 0.959, 22.062], [2.395, 3.484, 22.25], [7.645, 0.993, 24.018], [9.304, 6.897, 15.789], [0.677, 4.826, 20.089], [7.565, 7.388, 20.315], [7.643, 7.617, 22.538], [4.143, 6.244, 24.01], [10.554, 8.393, 16.179], [4.076, 3.26, 18.664], [2.395, 10.201, 23.643], [4.145, 9.052, 24.07], [9.392, 0.953, 22.059], [5.894, 0.718, 19.957], [7.658, 2.081, 20.45], [0.65, 10.101, 20.019], [5.976, 2.242, 18.549], [7.625, 4.816, 20.287], [7.738, 3.374, 18.887], [4.145, 0.993, 24.013], [2.395, 8.734, 22.251], [0.639, 7.305, 20.306], [5.895, 6.21, 22.057], [2.381, 6.014, 19.859], [4.144, 2.368, 22.543], [9.394, 3.479, 22.254], [5.894, 4.953, 23.639], [7.641, 3.803, 24.068], [4.143, 7.62, 22.54], [0.573, 3.345, 18.655], [7.643, 9.051, 24.065], [4.096, 8.696, 18.753], [5.891, 9.748, 18.402], [0.646, 3.8, 24.068], [4.27, 4.858, 19.944], [5.895, 10.202, 23.642], [9.396, 8.73, 22.25], [0.642, 6.241, 24.018], [9.405, 0.672, 19.927], [-0.085, 5.489, 12.729], [9.398, 6.203, 22.057], [2.348, 0.66, 19.988], [2.389, 6.208, 22.06], [4.145, 3.803, 24.068], [9.326, 2.102, 18.486], [7.671, 8.716, 18.728], [0.644, 7.614, 22.544], [0.445, 5.552, 15.314], [5.925, 5.98, 20.016], [0.624, 2.115, 20.376], [0.645, 9.05, 24.07], [7.644, 6.244, 24.01], [2.556, 7.342, 18.368], [2.394, 4.952, 23.641], [7.643, 2.366, 22.544], [9.368, 4.579, 18.367], [2.384, 4.608, 18.26], [0.645, 2.365, 22.542], [5.894, 3.486, 22.248], [2.386, 2.044, 18.525], [7.336, 6.946, 16.441], [9.186, 9.881, 18.32], [5.897, 0.96, 22.061], [9.394, 4.951, 23.642], [0.642, 0.991, 24.014], [2.598, 9.99, 18.167], [1.646, 6.85, 12.726], [4.312, 3.15, 11.792], [3.213, 5.752, 14.124], [0.627, 8.633, 18.298], [4.022, 2.996, 16.704], [10.199, 3.15, 14.189], [4.154, 2.073, 20.39], [7.733, 6.254, 12.634], [4.123, 10.059, 20.236], [6.795, 2.702, 15.185], [2.26, 8.576, 14.156], [9.122, 7.742, 14.054], [4.42, 9.657, 13.029], [9.49, 10.458, 12.08], [4.003, 10.086, 15.61], [10.52, 9.518, 14.227], [2.582, 4.604, 15.943], [2.845, 1.106, 16.419]]}, "notes_on_the_results": {"known_limit": "Where our DFT code holds a lanthanide's 4f shell in the core, it uses pslibrary's PAW files with an added f projector. That projector was set by agreement with VASP, so a repeat in VASP isn't wholly independent. "}, "run_times": ["melt and quench of 2 cells with the learned potential PET-MAD, 64 runs (162 atoms): 1,912 to 5,877 s each on 4 vCPUs (AMD EPYC, Intel Xeon).", "r²SCAN relaxation in our DFT code, 126 runs (162 atoms): 134 to 1,678 s each on 16 vCPUs (AMD EPYC, Intel Xeon).", "HSE06 single point in our DFT code, 4 runs (162 atoms): 499 to 772 s each on 16 vCPUs (AMD EPYC)."]}